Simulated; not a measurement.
{"formula": "InHfS2", "space_group": "R3m", "property": "orbital make-up of the electronic states", "method": {"name": "r²SCAN, with Löwdin's projections of the states", "program": "our DFT code", "known_error": "In our tests on 61 crystals, our DFT code and VASP agreed within 0.05 eV on a centre and 1 point on a share nine times in ten, but another choice of orbitals often changes a share by 10 to 60% of itself, and typically moves a centre by 0.1 eV, or by 0.3 for an early metal's d and 0.7 for a metal's p."}, "notes": ["Our DFT code projects the states on free atoms' orbitals, made orthogonal by Löwdin's method, and our own script averages over energy, so counts and shares are approximate.", "A shell's centre is the mean energy of the middle 80% of its filled states, over all its element's atoms, and its marks are the means around their 10% and 90% points. Its count includes its share of the bonds, so a formally empty shell has one too.", "Energies are from the Fermi level, and states are counted down to −17 eV. A shell may have gaps between its marks, so its centre is a mean and needn't be a level. Weight in a distant band can pull a mark far out, and the centre too.", "Densities of states are of both spins, and are converged to about 5%, except beside narrow peaks and in dips. Those at the Fermi level are averaged over about 0.1 eV, so beside a steep edge they take in its tail.", "The rest of the states lies in shells that aren't named, such as most elements' outer s, or in no orbital, as between the atoms. Most metals' empty p shells aren't projected on, so their neighbours' counts and shares take in part of that weight.", "These states are calculated without spin–orbit coupling, which would split Hf 5d and In 5p."], "values": {"filled_shells": {"In 5s": {"electrons_per_atom": 1.6, "centre_eV": -4.27, "lower_mark_eV": -6.9, "upper_mark_eV": -2.5}, "In 5p": {"electrons_per_atom": 1.3, "centre_eV": null, "lower_mark_eV": null, "upper_mark_eV": -0.2}, "Hf 5d": {"electrons_per_atom": 2.8, "centre_eV": null, "lower_mark_eV": null, "upper_mark_eV": -1.3}, "S 3p": {"electrons_per_atom": 4.6, "centre_eV": -4.31, "lower_mark_eV": -6.1, "upper_mark_eV": -2.7}}, "states_at_the_fermi_level_per_eV_per_atom": 0.42, "mean_states_per_eV_per_atom_in_ranges_from_the_fermi_level": {"−1.5 to 0 eV": 0.17, "−0.3 to 0 eV": 0.4, "0 to 0.3 eV": 0.41, "0 to 1.5 eV": 0.49}, "shares_at_the_fermi_level_percent": {"Hf 5d": 44, "In 5p": 32, "S 3p": 12, "In 5s": 5, "the rest": 6}, "states_at_the_fermi_level_per_eV_per_atom_of_its_element": {"In 5s": 0.09, "In 5p": 0.54, "Hf 5d": 0.73, "S 3p": 0.1}}, "structure": {"cell": {"a": 3.557, "c": 25.935}, "sites": [["In", "3a", 0, 0, 0], ["Hf", "3a", 0, 0, 0.1639], ["S", "3a", 0, 0, 0.5551], ["S", "3a", 0, 0, 0.7725]], "relaxed_in": "r²SCAN", "starting_structure": "a calculated one from the Alexandria database"}, "ground_state": {"method": "r²SCAN", "program": "our DFT code", "energy_above_hull_meV_per_atom": 70, "magnetic_order": "none"}, "notes_on_the_results": {"notes": ["Part of In 5p lies far down, among the s bands, which pull its lower mark down to −9.5 eV, and can pull its centre too, which comes out at −3.43 eV, so neither is given as a value.", "Part of Hf 5d lies far down, among the s bands, which pull its lower mark down to −12.6 eV, and can pull its centre too, which comes out at −5.11 eV, so neither is given as a value.", "Within 1.5 eV of the Fermi level the density of states, per eV and atom and averaged over about 0.1 eV, is highest (0.66) at +1.05 eV. Unaveraged, it is under 0.002, as in a gap or a very light band, from about −1.83 to −1.28 eV."]}, "run_times": {"this_property": ["Our DFT code, r²SCAN single point with density of states (4 atoms, 12×12×12 k-mesh, 21×21×21 k-mesh for the density of states): 27 s on 16 vCPUs (Intel Xeon)."]}}